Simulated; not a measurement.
{"film": "phosphosilicate glass with one P to eight Si", "gas": "N₂", "method": "Plane-wave PAW DFT in VASP 6.6.1, at Γ, in fixed periodic cells with one neutral molecule or atom of the gas. The learned potential PET-MAD-S 1.6, with D3, proposed the sites and paths, and chose the optimiser's steps. Any structure here was then relaxed on r²SCAN+rVV10's own forces, with a cutoff of 400 eV and VASP's standard PAW datasets for most non-metals. Those settings also gave the vibrations, and leave multiple bonds such as N₂'s about 1% too long. Energies are single points at those structures, with more accurate datasets and a cutoff of 600 eV, in r²SCAN+rVV10, rev-vdW-DF2, PBE0-D3(BJ) and r²SCAN. The last lacks long-range dispersion, and any of them may prefer another site or path than the first's. Spin is assumed to be absent. Energies have no zero-point or thermal term, unless they say so.", "cells": "The film is modelled by 5 periodic cells, with no surface, which were chosen from 12 for a low energy and a wide gap. Each was built from chosen groups, with no dangling bond, by Wooten, Winer and Weaire's bond switching on our own rough springs, at a chosen 2.2 g/cm³, so its chemistry is assumed, and a deposited film has more defects. The learned potential PET-MAD-S 1.6 then relaxed each, with or without a brief anneal, and kept whichever of 50 or more local disturbances lowered it, and r²SCAN+rVV10 relaxed it to zero stress. This case tried 5 of them, with their atoms relaxed again in VASP.", "check_against_measurements": "This case has no verdict of its own. r²SCAN+rVV10's medians, with zero-point energy, were compared with measurements by marks that were set beforehand. For He, Ne, H₂, O₂, Ar and N₂ in plain, melt-quenched amorphous SiO₂ they're 0.07 eV from silica glass's heats of solution on average, and five bind too strongly. That passes the mark of 0.1 eV, but is 64% of their mean size, so it shows little more than that they're small. SiO₂ of ordinary density that was built by bond switching does the same.", "known_errors": "These are in r²SCAN+rVV10, with percentages of the values' mean size. A case's cells scatter by 0.12 eV (33%) on average, as a standard deviation, so a median of five is itself rough. In cells of 22 films, nearly all of light elements, eight k-points, relaxing at the final settings, or single points in a second code (our DFT code) each moved the value by at most 0.006 eV (under 2%) on average, as did eight copies of the cell with one molecule, in the learned potential. A harder search from another seed found a site more than 0.05 eV lower in 1 of 30 cells, by 0.38 eV (57% of that one).", "film_alone": {"atoms_in_a_cell": {"Si": 32, "P": 4, "O": 74}, "density_g_per_cm3": 2.31, "median_gap_at_Γ_eV": {"r²SCAN+rVV10": 5.77, "rev-vdW-DF2": 5.05, "PBE0-D3(BJ)": 7.79, "r²SCAN": 5.9}}, "definitions": "A cell's energy of solution is that of moving one molecule or atom from the vacuum to the lowest site found in that cell, and is negative where it binds. The gas has to stay whole, with no new covalent bond, though it may bind to a metal's ion, and H₂O, NH₃, HF and H₂ to any cation. The potential relaxed it from dozens of starts in each cell, and r²SCAN+rVV10 from the lowest few of those. A real film also has rare sites that cells so small lack, which could hold the first of a gas more tightly. The gas's vibrations are harmonic, with the film held. One whose force constant is negative or under 0.05 eV/Å² is listed as soft, and is raised to that wherever it's used. The film's strain energy is that of its atoms as they stand, with the gas taken away, minus the relaxed film's. Two of the film's atoms count as bonded up to 0.33 Å beyond their covalent radii's sum, but not a metal to a metal, Si or Ge, nor two cations that only share an edge. A bond is listed as broken or made only if their distance also changes by more than 0.5 Å.", "cells_with_a_value": 5, "free_gas_in_r²SCAN+rVV10": {"bonds_Å": [1.111], "wavenumbers_per_cm": [2500]}, "median_energy_of_solution_eV": {"r²SCAN+rVV10": -0.27, "rev-vdW-DF2": -0.24, "PBE0-D3(BJ)": -0.26, "r²SCAN": -0.04}, "methods_with_dispersion_agree": {"on_the_sign": true, "spread_eV": 0.03, "as_a_percent_of_r²SCAN+rVV10's": 11}, "r²SCAN+rVV10's_median_with_the_gas's_zero-point_energy_eV": -0.25, "by_cell": {"cell 1": {"energy_above_the_free_gas_eV": {"r²SCAN+rVV10": -0.27, "rev-vdW-DF2": -0.24, "PBE0-D3(BJ)": -0.26, "r²SCAN": -0.04}, "r²SCAN+rVV10": {"zero-point_energy_above_the_free_gas's_eV": 0.03, "gas's_wavenumbers_per_cm": [40, 80, 100, 100, 110, 2490], "gas's_bonds_Å": [1.113], "nearest_contacts_Å": "N···O 3.08, N···O 3.11, N···O 3.12, N···O 3.13, N···O 3.25, N···O 3.29", "gas's_Bader_charge": -0.01, "from_its_centre_to_the_untouched_film's_nearest_atom_Å": 3.13, "film's_largest_move_Å": "O 0.10", "film's_strain_energy_eV": 0.01, "film's_bonds_changed": "none", "gas's_atoms_from_its_centre_Å": "N 0.47 0.00 0.29; N -0.47 0.00 -0.29", "film's_atoms_within_4_Å_of_that_centre": "O -1.68 -1.98 1.81; O 0.48 3.02 0.85; O 2.21 -0.96 -2.11; O 0.06 -0.29 -3.35; O -0.08 -3.43 0.30; O -1.65 3.01 -0.67; Si -0.41 -3.00 1.82; O 0.88 -2.34 2.57; Si -0.20 3.65 -0.47; O 0.65 3.20 -1.73; Si 1.67 -0.05 -3.33; O -3.50 1.31 0.13; O 3.91 -0.29 -0.25; Si -1.48 -0.66 -3.62; O -2.36 0.65 -3.15; O -2.03 -1.94 -2.84"}}, "cell 2": {"energy_above_the_free_gas_eV": {"r²SCAN+rVV10": -0.29, "rev-vdW-DF2": -0.27, "PBE0-D3(BJ)": -0.3, "r²SCAN": -0.08}, "r²SCAN+rVV10": {"zero-point_energy_above_the_free_gas's_eV": 0.02, "gas's_wavenumbers_per_cm": [30, 40, 60, 90, 90, 2500], "gas's_bonds_Å": [1.112], "nearest_contacts_Å": "N···O 3.13, N···O 3.14, N···O 3.27, N···O 3.27, N···O 3.31, N···O 3.40", "gas's_Bader_charge": 0.0, "from_its_centre_to_the_untouched_film's_nearest_atom_Å": 3.25, "film's_largest_move_Å": "O 0.03", "film's_strain_energy_eV": 0.0, "film's_bonds_changed": "none", "gas's_atoms_from_its_centre_Å": "N 0.12 -0.20 0.51; N -0.12 0.20 -0.51", "film's_atoms_within_4_Å_of_that_centre": "O -2.98 1.31 0.13; O 3.07 0.07 -1.36; O 2.32 1.36 2.11; O 2.90 -2.14 0.21; O -1.63 -3.04 -1.09; O 0.22 -2.28 -2.82; O -1.93 -2.70 1.54; O -1.88 2.54 -1.97; O 0.38 -2.53 2.78; Si -3.14 1.71 -1.44; Si 3.43 -1.50 -1.19; O 0.99 -0.25 3.87"}}, "cell 3": {"energy_above_the_free_gas_eV": {"r²SCAN+rVV10": -0.34, "rev-vdW-DF2": -0.32, "PBE0-D3(BJ)": -0.32, "r²SCAN": -0.09}, "r²SCAN+rVV10": {"zero-point_energy_above_the_free_gas's_eV": 0.02, "gas's_wavenumbers_per_cm": [40, 50, 70, 90, 100, 2490], "gas's_bonds_Å": [1.112], "nearest_contacts_Å": "N···O 3.08, N···O 3.20, N···O 3.24, N···O 3.26, N···O 3.38, N···O 3.40", "gas's_Bader_charge": -0.01, "from_its_centre_to_the_untouched_film's_nearest_atom_Å": 3.21, "film's_largest_move_Å": "O 0.04", "film's_strain_energy_eV": 0.0, "film's_bonds_changed": "none", "gas's_atoms_from_its_centre_Å": "N -0.55 -0.06 0.01; N 0.55 0.06 -0.01", "film's_atoms_within_4_Å_of_that_centre": "O -0.75 3.10 -0.48; O -1.05 -2.90 -1.07; O 0.29 -3.18 0.96; O 1.00 2.18 2.39; O 1.45 -0.24 3.11; O -1.18 1.90 -2.70; O 1.35 -3.05 -1.22; O -0.21 -0.43 -3.63; P 0.16 -3.72 -0.50; Si 2.18 1.18 2.85; O -1.21 -0.22 3.62; O 3.01 -1.28 -2.00; O -2.95 2.40 0.99; O 3.37 1.20 1.75; O -3.98 0.09 0.03; Si -0.70 3.33 -2.08"}}, "cell 4": {"energy_above_the_free_gas_eV": {"r²SCAN+rVV10": -0.21, "rev-vdW-DF2": -0.11, "PBE0-D3(BJ)": -0.16, "r²SCAN": 0.05}, "r²SCAN+rVV10": {"zero-point_energy_above_the_free_gas's_eV": 0.04, "gas's_wavenumbers_per_cm": [50, 80, 120, 160, 180, 2500], "gas's_bonds_Å": [1.111], "nearest_contacts_Å": "N···O 2.74, N···O 3.00, N···O 3.06, N···O 3.07, N···O 3.10, N···O 3.13", "gas's_Bader_charge": -0.01, "from_its_centre_to_the_untouched_film's_nearest_atom_Å": 2.73, "film's_largest_move_Å": "O 0.14", "film's_strain_energy_eV": 0.03, "film's_bonds_changed": "none", "gas's_atoms_from_its_centre_Å": "N -0.08 -0.33 0.44; N 0.08 0.33 -0.44", "film's_atoms_within_4_Å_of_that_centre": "O -2.18 1.78 0.10; O 0.75 -2.38 -1.59; O 3.03 0.21 0.39; O -3.16 -0.60 0.30; O -0.04 2.53 2.03; O 2.50 -0.51 -2.11; O 1.87 0.94 2.62; P 0.52 1.64 3.04; O 0.94 -3.25 0.93; Si 0.27 -3.48 -0.54; O -0.42 0.49 3.49; O -1.33 -3.27 -0.37; Si -3.56 0.95 0.11; Si 3.09 1.29 1.57; Si -1.97 3.03 -0.92; Si 1.83 -1.88 -2.66; Si 3.63 -0.27 -1.00; O -0.77 0.27 -3.76; O -1.86 2.43 -2.43; O 0.44 -1.99 3.36"}}, "cell 5": {"energy_above_the_free_gas_eV": {"r²SCAN+rVV10": -0.21, "rev-vdW-DF2": -0.18, "PBE0-D3(BJ)": -0.19, "r²SCAN": 0.02}, "r²SCAN+rVV10": {"zero-point_energy_above_the_free_gas's_eV": 0.02, "gas's_wavenumbers_per_cm": [40, 50, 80, 100, 140, 2490], "gas's_bonds_Å": [1.113], "nearest_contacts_Å": "N···O 2.92, N···O 2.99, N···O 3.02, N···O 3.12, N···O 3.17, N···O 3.19", "gas's_Bader_charge": -0.01, "from_its_centre_to_the_untouched_film's_nearest_atom_Å": 2.99, "film's_largest_move_Å": "O 0.18", "film's_strain_energy_eV": 0.0, "film's_bonds_changed": "none", "gas's_atoms_from_its_centre_Å": "N -0.43 0.25 0.25; N 0.43 -0.25 -0.25", "film's_atoms_within_4_Å_of_that_centre": "O -1.18 -2.43 1.43; O -1.61 1.64 -2.02; O -0.25 -0.85 3.03; O 1.00 2.02 -2.31; O 1.45 2.70 1.07; O 3.10 0.65 1.20; O -2.08 -2.68 -0.86; P -0.31 -2.39 2.72; Si -0.43 1.93 -3.08; Si 2.91 2.14 0.66; O 1.23 -2.77 -2.09; O -1.05 -1.99 -3.13; O 3.03 2.29 -0.94; P 2.58 1.87 -2.37"}}}, "run_times": ["r²SCAN+rVV10 relaxation and vibrations of the free gas, in VASP (2 atoms): 443 s on 16 vCPUs (Intel Xeon).", "single points in r²SCAN+rVV10, then rev-vdW-DF2, then r²SCAN, then PBE0-D3(BJ), in VASP, 16 runs (2 to 112 atoms): 156 to 1,730 s each on 16 vCPUs (AMD EPYC, Intel Xeon).", "r²SCAN+rVV10 relaxation of the film alone, in VASP, 10 runs (110 atoms): 235 to 2,969 s each on 16 vCPUs (AMD EPYC, Intel Xeon).", "the search for sites and paths with the learned potential PET-MAD-S 1.6, 5 runs (112 atoms): 3,093 to 5,141 s each on 16 vCPUs (AMD EPYC).", "r²SCAN+rVV10 relaxation of the gas at a site, in VASP, 18 runs (112 atoms): 228 to 865 s each on 16 vCPUs (AMD EPYC, Intel Xeon).", "r²SCAN+rVV10 search for the saddle at a top, in VASP, 13 runs (112 atoms): 489 to 1,661 s each on 16 vCPUs (AMD EPYC, Intel Xeon).", "r²SCAN+rVV10 relaxations from both sides of the highest top, in VASP, 5 runs (112 atoms): 1,203 to 3,479 s each on 16 vCPUs (AMD EPYC, Intel Xeon).", "single points in r²SCAN+rVV10, in VASP, 10 runs (110 atoms): 196 to 454 s each on 16 vCPUs (AMD EPYC, Intel Xeon).", "r²SCAN+rVV10 vibrations of the gas in the held film, in VASP, 10 runs (112 atoms): 601 to 1,844 s each on 16 vCPUs (AMD EPYC, Intel Xeon)."]}